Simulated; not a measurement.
{"formula": "V2OF5", "space_group": "P1", "property": "magnetic ground state among collinear orders", "method": {"name": "r²SCAN+U (U = 1 eV on V)", "program": "dft", "known_error": "On oxides and halides with a U in our tests, it told rightly whether a magnet has a net moment or is an antiferromagnet in 158 of 184, missed measured ordered moments by 0.3 μB on average, and gave an order to 10 of 11 that really have none. Its competing phases and elements may have used any of our builds. Put on one zero, their energies agreed within 0.13 meV per atom in nine of ten, but about one magnetic run in fifty ended in another state."}, "notes": ["The moments are spins alone, and a site's is that within a sphere whose radius is about 0.4 of its atom's shortest bond.", "A label such as V1 counts that element's sites, in the structure's order.", "In our tests on five chlorides and bromides, the gap in r²SCAN with a U was up to 1.5 eV too narrow. We have tested no fluoride, whose gap may be several eV too narrow."], "caution": "Some of these results are doubtful; see the notes after them.", "values": {"magnetic_order": "ferromagnetic", "kind_of_order_is_decided_in_this_method": false, "net_moment_μB_per_formula_unit": 3.0, "magnetisation_T": 0.35, "site_moments_μB": {"V1": 1.43, "V2": 0.91, "V3": 0.89, "V4": 1.45, "V5": 1.43, "V6": 0.88, "O1": -0.19, "O2": -0.19, "O3": -0.18}, "list_of_orders": [{"order": "spins opposed in all of the V3–V5 pairs at 3.69 Å, all at 3.73 Å, none of the V1–V6 pairs at 3.73 Å and none of the V2–V4 pairs at 3.74 Å", "energy_meV_per_magnetic_atom": -0.1}, {"order": "parallel spins", "energy_meV_per_magnetic_atom": 0}, {"order": "spins opposed in all of the V3–V5 pairs at 3.69 Å, all at 3.73 Å, all of the V1–V6 pairs at 3.73 Å and none of the V2–V4 pairs at 3.74 Å", "energy_meV_per_magnetic_atom": 0.0}]}, "structure": {"cell": {"a": 5.137, "b": 5.326, "c": 12.572, "alpha": 88.12, "beta": 89.51, "gamma": 61.28}, "sites": [["V", "1a", 0, 0, 0], ["V", "1a", 0.0073, 0.0062, 0.4883], ["V", "1a", 0.2976, 0.3724, 0.1596], ["V", "1a", 0.3248, 0.3466, 0.6648], ["V", "1a", 0.6417, 0.6897, 0.333], ["V", "1a", 0.6885, 0.6628, 0.821], ["O", "1a", 0.0941, 0.656, 0.0844], ["O", "1a", 0.2467, 0.8818, 0.3903], ["O", "1a", 0.9312, 0.5388, 0.7254], ["F", "1a", 0.064, 0.4758, 0.2861], ["F", "1a", 0.1288, 0.1323, 0.1195], ["F", "1a", 0.1874, 0.2234, 0.5468], ["F", "1a", 0.2582, 0.685, 0.5854], ["F", "1a", 0.387, 0.8237, 0.9413], ["F", "1a", 0.3938, 0.0069, 0.7453], ["F", "1a", 0.4619, 0.4734, 0.7838], ["F", "1a", 0.542, 0.5281, 0.2167], ["F", "1a", 0.5826, 0.0137, 0.2486], ["F", "1a", 0.6034, 0.1868, 0.0534], ["F", "1a", 0.7106, 0.3528, 0.4174], ["F", "1a", 0.7364, 0.1431, 0.6116], ["F", "1a", 0.7777, 0.8183, 0.4513], ["F", "1a", 0.8486, 0.8959, 0.8807], ["F", "1a", 0.9141, 0.3657, 0.9243]], "relaxed_in": "r²SCAN+U (U = 1 eV on V)", "starting_structure": "a calculated one from the Materials Project"}, "ground_state": {"method": "r²SCAN+U", "program": "dft", "energy_above_hull_meV_per_atom": 0}, "notes_on_the_results": {"notes": ["By their coarse meshes of k-points, the list's energies can be several meV off.", "The lowest orders that were compared lie within 1 meV per magnetic atom of each other, so in this method the crystal would order only below about 10 K, if at all, unless other pairs of spins couple more strongly.", "The magnetic order is undecided, since the lowest states are too close to rank with confidence. One of them has a net moment of 1.0 μB per formula unit, and the values are for another. The pairs that O or F bridges at over 140° are V–O–V at 3.49 Å (153 to 157°); and V–F–V at 3.67 to 3.85 Å (141 to 156°).", "This is the lowest state found from 49 collinear starts. The list's distances and energies, per V, are from rougher runs with fewer k-points, on the structure relaxed from parallel spins. The differences below zero are too small for those runs to tell, and the lowest had no final run. The gap depends on the order: in r²SCAN+U and on the same k-points, another state, with a net moment of 1.0 μB per formula unit, has a gap that is 0.12 eV wider. The list leaves out further states, from +0.2 up.", "The electrons with a U may settle in several states, and this is the lowest that a search found in this cell."]}}